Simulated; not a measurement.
{"formula": "Rb2Hg3S4", "space_group": "Ibam", "property": "point defect", "of": {"defect": "S on Hg's site", "site": ["Hg", "8g", 0, 0.3435, 0.25]}, "method": {"name": "r²SCAN+rVV10 supercell at one k-point, searched from several starting structures in PBEsol, corrected for its size, and set against HSE06's band edges", "program": "VASP 6.6.1, with our DFT code for the band edges and the permittivity, and pydefect 0.10.1 for the correction"}, "notes": ["Charges from +4 to 0 were calculated, in a supercell of 54 atoms whose images lie 11.3 Å apart. There, at one mean-value k-point, away from Γ, VASP relaxed 17 defect structures with PBEsol, and then, with r²SCAN+rVV10, the best at each charge that the defect held. A relaxation stops, often at its first step in the second functional, once it is predicted to gain under 4 meV more in the first or 8 meV in the second, and that gain is counted. One that runs out of steps may have up to 50 meV left. The size correction (after Kumagai and Oba) uses a static permittivity of 9 to 28 by axis.", "The remaining notes are on the crystal's structure and ground state.", "The gap in r²SCAN+rVV10 is typically 20 to 30% too narrow, by our tests."], "caution": "Some of these results are doubtful; see the notes after them.", "structure": {"cell": {"a": 6.2, "b": 11.28, "c": 14.029}, "sites": [["Rb", "8j", 0.2379, 0.3797, 0], ["Hg", "4a", 0, 0, 0.25], ["Hg", "8g", 0, 0.3435, 0.25], ["S", "16k", 0.2256, 0.1316, 0.1354]], "relaxed_in": "r²SCAN+rVV10", "starting_structure": "a calculated one from the Open Quantum Materials Database"}, "values": {"host_band_gap_eV": 2.73, "stable_charges": [2, 1, 0], "further_charges_may_be_stable": true, "transition_levels": [{"charges": "+2/+1", "above_valence_band_eV": 0.68, "below_conduction_band_eV": 2.05}, {"charges": "+1/0", "above_valence_band_eV": 1.06, "below_conduction_band_eV": 1.67}], "formation_energy_with_fermi_level_at_valence_band_top_eV": {"+2": -0.85, "+1": -0.17, "0": 0.89}, "formation_energy_with_fermi_level_in_mid_gap_eV": 0.89, "growth_for_these_energies": {"favours_the_defect": "most", "chemical_potentials_from_elements_at_0_K_eV": {"S": -0.05, "Hg": -0.43}, "in_equilibrium_with": ["solid HgS from the Materials Project", "solid Rb₂S₅ from the Materials Project"]}, "opposite_growth": {"chemical_potentials_from_elements_at_0_K_eV": {"S": -0.68, "Hg": 0.0}, "in_equilibrium_with": ["elemental Hg", "solid Rb₂HgS₂ from our own calculations"], "adds_to_formation_energy_eV": 1.05}, "unpaired_electrons": {"+2": 0, "+1": 1, "0": 0}, "capture_of_a_carrier": {"charge_before": 1, "captures": "electron", "zero_phonon_line_eV": 1.67, "relaxation_energy_eV": 0.74, "mean_phonon_energy_meV": 25, "huang_rhys_factor": null, "classical_barrier_to_nonradiative_capture_eV": 0.29, "emission_peak_if_radiative_eV": 0.93, "emission_width_at_300_K_eV": 0.48}}, "ground_state": {"method": "r²SCAN+rVV10", "program": "our DFT code", "energy_above_hull_meV_per_atom": 0, "magnetic_order": "none"}, "notes_on_the_results": {"notes": ["From another starting structure this defect rearranged the whole cell, so a lower form exists, its energies are upper limits, and its levels may be wrong.", "Aligned by the mean electrostatic potential, HSE06's valence-band top lies 0.39 eV below r²SCAN+rVV10's, and its conduction-band bottom 0.24 eV above r²SCAN+rVV10's, whose gap is 2.11 eV with the supercell's settings. These values leave out spin–orbit coupling, which hardly changes the ground state's gap. Unless it is said below, a deep level stays put while those edges move, so its depth changes by that edge's shift.", "At a charge of +2, it has 3 S at 2.00 to 2.22 Å, where Hg had 2 S at 2.36 Å, and lies 1.0 Å off the site, and one S atom has moved 0.8 Å towards the defect's site. At a charge of +1, with one unpaired electron and 75% of the atoms' spin on three S, it has 2 S at 2.00 Å, where Hg had 2 S at 2.36 Å, and lies 0.8 Å off the site, and one S atom has moved 0.8 Å towards the defect's site. At a charge of 0, it has 2 S at 2.07 Å, where Hg had 2 S at 2.36 Å, and lies 0.5 Å off the site, and 2 S atoms have moved 0.7 Å off their sites.", "At a charge of +1 the defect can capture an electron from the conduction-band bottom, which frees 1.67 eV. The atoms then move, by 13.5 amu^½ Å in mass-weighted distance, and give 0.74 eV to phonons, so the emission peaks at 0.93 eV. Of that relaxation, 0.26 eV is the correction for the cell's size, mostly for the ions' polarisation beyond it. The motion and its forces are only those within the cell. By the forces that set off that motion, the phonons' mean energy is 25 meV, and so the Huang–Rhys factor is 29. That makes the band 0.32 eV wide at half its height in the cold, and 0.48 eV at 300 K. The two states' parabolas cross 0.29 eV up, which is the classical barrier to capture without light. Any error in HSE06's gap passes into these energies. Stiff modes rule the phonons' mean energy, and far softer ones the atoms' motion, so that Huang–Rhys factor can't be trusted. In our tests in GaN, this method's emission peaks were 0.15 to 0.9 eV too low.", "It didn't settle on every site, so a lower one may have been missed. No run was made at a negative charge, since the search stops where PBEsol shows no level of the defect's own for more electrons, so such a state isn't ruled out.", "With the Fermi level less than 0.42 eV above the valence-band top its energy is below zero, so it would form until it had pushed the Fermi level back.", "Only the nearest neighbours are listed, so longer bonds may be left out. HSE06 often makes so wide a gap too narrow, by a few tenths of an eV or, in the widest, by over 2 eV, so levels may lie further from one edge or both than is given, and one just inside the true gap may be missed. The edges' error also passes into the formation energies of charged states, and of those with a shallow or localised carrier."], "on_the_method": {"known_error": "This sort of defect wasn't checked systematically, but donors' levels deeper than 0.1 eV were 0.4 eV from measured ones on average, and anion vacancies' 0.6 eV; formation energies were 0.5 eV off for Schottky and Frenkel pairs, nearly all in halides, and a like calculation of neutral oxygen vacancies was 0.8 eV off."}}, "run_times": {"this_property": ["Our DFT code, r²SCAN single point, 2 runs (18 atoms): 13 s (24 k-points) and 29 s (80 k-points) on 4 vCPUs (Intel Xeon).", "Our DFT code, r²SCAN single point with band energies, 2 runs (18 atoms, 24 k-points): 11 s (bands at 33 k-points) and 16 s (bands at 59 k-points) on 16 vCPUs (Intel Xeon).", "Our DFT code, r²SCAN single point with band energies (18 atoms, 45 k-points, bands at 4 k-points): 19 s on 4 vCPUs (Intel Xeon).", "Our DFT code, HSE06 single point with band energies (18 atoms, 24 k-points, bands at 2 k-points): 3.3 min on 16 vCPUs (Intel Xeon).", "Our DFT code, r²SCAN DFPT Γ-point phonons, permittivity and Born charges with their ground state (18 atoms, 45 k-points, further k-points of its own for the field's response): 2.4 min on 16 vCPUs (Intel Xeon).", "pydefect, finite-size charge corrections, 16 runs: 2 to 3 s each on 4 vCPUs (AMD EPYC), summing to 37 s.", "Its runs, timed or not, include those on the perfect crystal, and any on an element, but not those behind its hull of competing phases."]}}